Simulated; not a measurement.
{"property": "adsorption energy", "adsorbate": "OH", "adsorbate_name": "hydroxyl radical", "adsorbate_formula": "HO", "surface": "TiN(111), with a full layer of O in the places of the next N, and H on one O in three", "series": ["Adsorption of OHx on TiN(111), with a full layer of O in the places of the next N, and H on one O in three, changing the number of H", "Adsorption of the radicals CH3, NH2, OH and F on TiN(111), with a full layer of O in the places of the next N, and H on one O in three, changing the element", "Adsorption of OH on the metals, nitrides and oxides that meet in selective deposition, changing the surface", "Adsorption of OH on TiN(111), changing how the surface is ended"], "definition": "The energy of the slab with one adsorbate, less those of the relaxed clean slab and the free adsorbate, so that a negative one means binding. It has no zero-point, thermal or spin–orbit term.", "method": "Plane-wave PAW DFT, with a dipole correction and Gaussian smearing of 0.2 eV, extrapolated to none. r²SCAN+rVV10 relaxed the slabs at a cutoff of 570 eV with a shifted 2×2 mesh, and their energies are single points with a shifted 3×3 mesh. rev-vdW-DF2, vdW-DF2 and RPBE each relaxed the lowest structure and its references again, with no search of its own (so a looser form may be lower in it) and with the slab scaled to its own lattice, at 510 eV (570 for vdW-DF2). The free adsorbate is in a box, at Γ with 0.01 eV of smearing. The DFT code's cutoffs are the middle of a smooth edge, and its single points have its search for lower electronic states. The slab's runs have no spin, and that with the adsorbate was tested for a magnetic state.", "slab": "The slab was cut from the bulk crystal, with 7 atomic layers, of which 4 are Ti. The lowest 3 are held at the bulk's places. A held layer of O covers its back. Its cell has 48 Ti, 36 N, 24 O and 4 H, and one adsorbate on one side, which is 1.08 per nm².", "search": "The learned potential PET-MAD with D3 and another learned potential proposed poses from 208 starts and 24 further moves. DFT took a few steps in 10 trials, and went on to relax 3. The search was for the whole molecule, and didn't look for its reactions, whose products may lie much lower. Starts were put in contact, so a barrier may lie between the gas and a structure here.", "known_errors": "This sort of face wasn't checked against measurements. On others r²SCAN+rVV10 mostly bound small adsorbates too strongly, with mean errors of 23% for atoms, radicals and CO on bare metals, 31% for other molecules there and 41% on bare conducting compounds. Against the RPA on its own structures, on Cu, Ru, Mo and TiN, r²SCAN+rVV10 bound molecules more strongly by 0.42 eV on average (44%, in 38 cases), and atoms and radicals by 0.45 eV (12%, in 17). rev-vdW-DF2 did so by 21% and 13%. In 70 random cases, two searches that were at least as thorough as this one differed by over 0.05 eV in five (by up to 1.2 eV, or about 50%), and in a sixth only one of them found a minimum with the molecule whole. So a lower structure is missed in a few per cent or more. In 25 cases, 1.3 to 2 times the area moved the energy by 0.02 eV on average (1%), and 0.19 at most. On ten metallic faces two more held layers moved CO's and O's energies by 0.06 eV on average (2%), and by 0.13 at most.", "notes": ["The full, ordered layer is an idealised ending."], "adsorption_energy_eV": {"r²SCAN+rVV10": -3.04, "rev-vdW-DF2": -3.09, "vdW-DF2": -3.63, "RPBE": -3.05}, "agreement": "The 4 functionals agree on the sign. They span 0.59 eV, or 19% of r²SCAN+rVV10's value.", "lower_product_from_another_start": {"about": "So in r²SCAN+rVV10 the whole adsorbate is at best metastable. The barrier to this wasn't calculated and may be high, and other products may lie lower.", "binding": "It is split into O (bonded to the surface's Ti) and H2O (with OH from the slab, with no bond to the surface). Within the adsorbate 1 O–H bond opened. Within the slab 3 Ti–O bonds opened.", "energy_from_the_same_zero_eV": {"r²SCAN+rVV10": -3.8, "rev-vdW-DF2": -3.85, "vdW-DF2": -3.62, "RPBE": -3.5}}, "in_r²SCAN+rVV10": {"geometry": {"about": "A bond here is a distance within 0.4 Å of the sum of two covalent radii, or 0.3 Å with H.", "binding": "Its O is bonded to 1 Ti of the surface. Within the slab 3 Ti–N bonds opened.", "bonds_to_the_surface": {"adsorbate O to surface Ti (which had 3 N and 3 O among its neighbours)": {"ang": [1.81], "bond_index_ICOBI": [1.04]}}, "height_of_its_lowest_O_over_the_outermost_O_ang": 2.45, "its_most_changed_bonds_free_and_adsorbed_ang": {"O–H": [[0.973, 0.961]]}, "largest_move_in_the_slab_but_for_H_ang": {"Ti": 1.72}, "shortest_distance_to_its_periodic_images_ang": 9.63}, "parts_of_the_energy_eV": {"straining_the_slab": 2.64, "straining_the_adsorbate": 0.01, "joining_the_two_in_those_shapes": -5.69}, "rVV10's_term_within_the_whole_eV": 0.03, "bader_charges_e": {"net_on_the_adsorbate's_atoms": -0.56, "at_its_closest_bonds_before_and_after": {"adsorbate O": [-0.56, -1.16], "surface Ti (which had 3 N and 3 O among its neighbours)": [1.99, 2.23]}}, "dipole_of_the_free_adsorbate_debye": 1.64, "work_function_clean_and_covered_eV": [3.53, 3.21], "d_band_centre_of_the_clean_site_from_the_fermi_level_eV": {"Ti": 0.76}, "moments_muB": {"free_adsorbate": 1.0, "clean_slab": 0.0, "slab_with_the_adsorbate": 0.0, "of_which_on_the_adsorbate_by_hirshfeld": 0.0}, "vibrations": {"about": "Harmonic and unscaled. The slab is fixed but for atoms bonded to the adsorbate (unless 6.5 or more times as heavy as their partner), so some modes are partly the slab's. The zero-point change is with all of it fixed. The adsorbed list has only modes with over 12% of their kinetic energy on the adsorbate. Modes against the surface are rough, and those under 100 cm⁻¹ aren't listed.", "free_per_cm": [3716], "adsorbed_per_cm": [3851, 734, 521, 420, 304, 194, 138, 119], "change_of_zero_point_energy_on_adsorption_eV": 0.11}, "other_relaxed_structures": [{"binding": "Its O is bonded to 3 Ti of the surface, in a hollow with no atom of the next layer beneath it. Within the slab 3 Ti–N and 2 Ti–O bonds opened.", "closest_bonds": ["adsorbate O to surface Ti (which had 3 N and 3 O among its neighbours), 1.98 Å", "adsorbate O to surface Ti (which had 3 N and 3 O among its neighbours), 2.21 Å"], "energy_from_the_same_zero_eV": -3.04}], "structure": {"about": "In Å, from the slab's nearest atom, with z along the outward normal.", "cell_ang": [[10.347, 0.0, 0.0], [-5.174, 8.961, 0.0], [0.0, 0.0, 27.0]], "adsorbate": ["O -0.02 0.01 1.81", "H -0.14 0.79 2.35"], "nearest_atoms_of_the_slab": ["Ti 0.00 0.00 0.00", "O -0.82 1.49 -0.57", "O -0.83 -1.50 -0.57", "H 2.55 -0.01 0.33", "O 1.93 0.00 -0.42", "H -3.47 -0.02 0.36", "O -3.40 -0.01 -0.59", "O 1.80 2.98 -0.70", "H -0.78 4.48 0.36", "O 1.80 -2.98 -0.70", "N 0.95 1.50 -2.92", "N -1.71 0.00 -2.94", "N 0.95 -1.51 -2.93"]}}, "as_the_other_functionals_relaxed_it": {"rev-vdW-DF2": {"lattice_longer_by_percent": 0.1, "bond_from_its_O_to_Ti_ang": 1.82}, "vdW-DF2": {"lattice_longer_by_percent": 2.5, "bond_from_its_O_to_Ti_ang": 1.85}, "RPBE": {"lattice_longer_by_percent": 1.2, "bond_from_its_O_to_Ti_ang": 1.84}}, "orbital_levels_from_the_vacuum_eV": {"about": "An empty level within 1.2 eV of the vacuum is left out.", "r²SCAN+rVV10": {"free_adsorbate": {"highest_filled": -7.69, "lowest_empty": -5.34}}}, "runs_below": "They are those on the slab with its adsorbate, and any that ran out of memory. The references' had like inputs, and are left out with their warnings. The first steps were stopped after six on purpose, which the DFT code can call a failure.", "run_times": ["relaxations with a learned potential, and not DFT (114 atoms): 38 s on one shared H100.", "search for poses with the learned potential PET-MAD-S 1.6.0 and D3 (114 atoms): 779 s on 16 vCPUs (AMD EPYC).", "r²SCAN+rVV10 first steps from several poses in the DFT code, 3 runs (114 atoms): 243 to 928 s each on 8 vCPUs (AMD EPYC, Intel Xeon).", "r²SCAN+rVV10 relaxation (114 atoms): 717 s on 8 vCPUs (AMD EPYC).", "r²SCAN+rVV10 forces at displaced structures, for vibrations, in the DFT code (114 atoms): 1,009 s on 8 vCPUs (AMD EPYC).", "r²SCAN+rVV10 single point (114 atoms): 1,166 s on 16 vCPUs (AMD EPYC).", "r²SCAN+rVV10 single point, 2 runs (114 atoms): 420 to 536 s each on 8 vCPUs (AMD EPYC).", "rev-vdW-DF2 relaxation, 2 runs (114 atoms): 129 to 137 s each on 8 vCPUs (AMD EPYC).", "rev-vdW-DF2 single point, 2 runs (114 atoms): 120 to 168 s each on 8 vCPUs (AMD EPYC).", "vdW-DF2 relaxation, 2 runs (114 atoms): 156 to 399 s each on 8 vCPUs (AMD EPYC).", "vdW-DF2 single point, 2 runs (114 atoms): 155 to 161 s each on 8 vCPUs (AMD EPYC).", "RPBE relaxation, 2 runs (114 atoms): 106 to 285 s each on 8 vCPUs (AMD EPYC).", "RPBE single point, 2 runs (114 atoms): 112 to 127 s each on 8 vCPUs (AMD EPYC)."]}